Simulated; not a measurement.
{"kind": "the pinning of a ferroelectric domain wall by a point defect", "material": "Hf₀.₅Zr₀.₅O₂ (ordered, in planes that alternate along c)", "phase": "the polar orthorhombic phase (Pca2₁), with its long axis a, its polar and spacer layers of oxygen stacked along b, and its polar axis c. Its non-polar parent is taken as the cubic fluorite", "condition": "on its own relaxed lattice", "wall": "180° wall on (010), with the tetragonal pattern reversed and the polar layers in register, which is locally Pbca", "domains": "B is A under the operation (a,b,−c) about a cation's site of the cubic fluorite. The tetragonal pattern is the oxygen columns' alternating shift along a.", "route": "As the wall moves, the threefold oxygens pass through the cations' plane, into the next tetrahedron along c. A layer that is half switched shears towards the monoclinic phase, and isn't counted as a form of this wall.", "defect": "Sc in place of Hf, with a charge of −1", "site": "at (0, 0, 0) of the non-polar parent's cell", "method": "Plane-wave PAW DFT at 0 K, with no applied field and no zero-point energy, in our DFT code, whose builds are named with the runs below. The main method is r²SCAN+rVV10, on whose forces the structures were relaxed. The periodic cell has 168 sites and two walls, and is 35 Å long. Its vectors are held at the clean cell's, midway through a step. The defect repeats every 7.3 Å along the wall, one to 53 Å², and every energy is for that area. A uniform background balances its charge, with no correction. Its images make a charged sheet, whose field can attract a wall that is more polarisable than a domain. One wall was put at 4 places, 5.0 Å apart. At each, the defect began on its own site, wherever the switching had carried that, and its diffusion wasn't searched. Deep in a domain the defect lies 11.3 Å or more from either wall. Each time DFT relaxed it, the learned potential PET-MAD then relaxed 11 shaken copies, and DFT tried the lowest other forms that it found, and those from the wall's other places, if any. PET-MAD also relaxed up to 10 starts each time with one nearby oxygen moved by about 1 Å. DFT tried up to three low forms from those, and any like forms from the other places, short of a hop, which lowered none of the structures. A wall's stated distance leaves out any slide or lean of under a fifth of a step. At its lowest place, the host's moves and any empty site count from a clean cell whose wall lies only about there, which can shift them by 0.1 Å or more. A climbing elastic band joins each place to the next. It began on the clean wall's path, and on another too where PET-MAD found a lower one from other orders of the moving rows. The values in r²SCAN, PBEsol, LDA and HSE06 are single points on the main method's structures, stretched to each one's own lattice, which tend to agree better than separate relaxations would. Our DFT code's energies are on a shifted 2×2×1 k-mesh, at a cutoff of 540 eV (510 in HSE06). Its search for lower electronic states was on for each of those points, which were closed shells, without spin.", "numerical_checks": "For 55 cases in AlN, GaN and ZnO, a cell of 1.5 or 2 times the area, with longer columns, changed 54 bindings by 0.012 eV on average (7% of their mean size, and 0.15 eV at most, though some under 0.04 eV rose by half or more), and one by 0.22 eV, or 46% (GaN's N vacancy with a charge of +3, which took another form in the wider cell). But the barrier through the defect, less the clean wall's, fell in 46 of the 47 that have one, on average by about 100% of its mean size, and in nine enough to change its sign. For three defects in PbTiO₃, at 2.25 times the area, those two changes were 27% and 87%. For six at HfO₂'s Pbca wall, at twice the area, they were 7% and 104%, and for a charged vacancy the second changed sign. At another of HfO₂'s (010) walls three bindings fell by 8 to 38%, most for a charged vacancy that had held the wall partway through a step. So barriers, and such bindings, hold only for the cell that is named. Other walls of fluorites, and the niobates, hadn't been compared so. In 16 cases VASP's bindings on the same structures differed by 4% on average. Three times as many shaken copies changed none of 15 defects in AlN, HfO₂ and PbTiO₃ by over 1 meV, but shakes can miss a lower form altogether. Only fluorites can have had such starts, and the method says if they did. ", "series": ["The 180° wall on (010), with the tetragonal pattern reversed and the polar layers in register, which is locally Pbca, moving so that the threefold oxygens pass through the cations' plane, into the next tetrahedron along c, in Hf₀.₅Zr₀.₅O₂ (ordered, in planes that alternate along c), on its own relaxed lattice, with a defect at (0, 0, 0) of the non-polar parent's cell, in a supercell of 168 sites, changing the defect", "The 180° wall on (010), with the tetragonal pattern reversed and the polar layers in register, which is locally Pbca, moving so that the threefold oxygens pass through the cations' plane, into the next tetrahedron along c, with Sc in place of a cation, with a charge of −1, at (0, 0, 0) of the non-polar parent's cell, in a supercell of 168 sites, changing the crystal"], "lab_check": "No measured wall energy, barrier or binding energy was found for HfO₂ or ZrO₂, so these values are unchecked. Of the first twelve 180° walls calculated in Hf₀.₅Zr₀.₅O₂, the main method's lowest is the one that is locally Pbca, which is the one that has been imaged (PMC8814215). That is a weak test, since earlier calculations agree. A preprint's line scans find more La at two of HfO₂'s walls than in the domains (arXiv:2603.15041), and our mark, set beforehand, was that La paired with a vacancy binds by over 0.05 eV at more than half of the walls. It does so at four of the six that were calculated, one of them by only 0.07 eV, and the other two give no binding, since the vacancy hops. That too is weak, as it tests only a sign, and our rule for telling a hop was settled after those runs.", "frame": "The wall lies in the xy plane, with the domain A above it and B below, and a step moves it upwards, so that B grows. From the non-polar parent, A's cations are shifted against its anions towards +x, and B's towards −x, and at a 90° wall both towards +z as well. A row is a line of atoms along x.", "meanings": "The binding energy is how far the lowest of the wall's places lies below the defect deep in the domain that it prefers. It's about zero or negative for a defect that repels the wall. The highest climb is the largest rise from any place to a later one as the wall passes, where steps beyond those calculated are taken to have the clean barrier.", "binding_energy_eV": {"r²SCAN+rVV10": 0.019, "r²SCAN": 0.02, "PBEsol": 0.017, "LDA": 0.015, "HSE06": 0.021}, "energy_deep_in_B_less_that_deep_in_A_eV": {"r²SCAN+rVV10": 0.0, "r²SCAN": 0.0, "PBEsol": 0.001, "LDA": 0.002, "HSE06": 0.0}, "clean_wall's_barrier_eV": {"r²SCAN+rVV10": 0.743, "r²SCAN": 0.774, "PBEsol": 0.729, "LDA": 0.766, "HSE06": 0.849}, "barrier_of_the_step_through_the_defect_upwards_and_downwards_eV": {"r²SCAN+rVV10": [0.811, 0.802], "r²SCAN": [0.849, 0.845], "PBEsol": [0.797, 0.791], "LDA": [0.825, 0.816], "HSE06": [0.929, 0.929]}, "highest_climb_to_pass_the_defect_upwards_and_downwards_eV": {"r²SCAN+rVV10": [0.811, 0.802], "r²SCAN": [0.849, 0.845], "PBEsol": [0.797, 0.791], "LDA": [0.825, 0.816], "HSE06": [0.929, 0.929]}, "agreement": "The methods agree on the sign of the defect's binding energy to the wall, and span 29% of the largest value. The methods agree on the sign of the barrier of the step through the defect, as the mean of its two directions, less the clean wall's, and span 31% of the largest value. The methods agree on the sign of the highest climb to pass the defect, in the harder direction, less the clean wall's barrier, and span 26% of the largest value.", "as_the_wall_passes": {"states": ["defect deep in A", "wall 8.8 Å below the defect", "top of band 1", "wall 3.8 Å below the defect", "top of band 2", "wall 1.2 Å above the defect", "top of band 3", "wall 6.3 Å above the defect", "defect deep in B"], "energies_eV": {"r²SCAN+rVV10": [0.0, -0.002, 0.749, -0.019, 0.792, -0.01, 0.771, -0.005, 0.0], "r²SCAN": [0.0, -0.002, 0.781, -0.021, 0.828, -0.017, 0.799, -0.006, 0.0], "PBEsol": [0.0, -0.001, 0.739, -0.017, 0.78, -0.011, 0.758, -0.004, 0.001], "LDA": [0.0, 0.0, 0.776, -0.015, 0.81, -0.006, 0.796, -0.003, 0.002], "HSE06": [0.0, -0.002, 0.86, -0.021, 0.908, -0.021, 0.875, -0.006, 0.0]}}, "in_r²SCAN+rVV10": {"clean_wall_energy_mJ_per_m2": -31, "single_domain": {"lattice_Å": {"a": 5.251, "b": 5.039, "c": 5.063}, "change_of_polarisation_as_the_wall_passes_by_Berry_phases_µC_per_cm2": 134.4}, "deep_in_A": {"Sc in place of Hf": {"distances_to_the_nearest_counter_ions_Å": [2.06, 2.14, 2.14, 2.17, 2.2, 2.24, 2.3, 3.31], "Bader_charge": 2.13}, "furthest_move_of_a_host_atom": "O, by 0.07 Å"}, "deep_in_B": {"Sc in place of Hf": {"distances_to_the_nearest_counter_ions_Å": [2.06, 2.14, 2.14, 2.17, 2.2, 2.24, 2.3, 3.31], "Bader_charge": 2.13}, "furthest_move_of_a_host_atom": "O, by 0.06 Å"}, "at_the_lowest_of_the_wall's_places": {"Sc in place of Hf": {"distances_to_the_nearest_counter_ions_Å": [2.07, 2.14, 2.14, 2.18, 2.2, 2.23, 2.29, 3.35], "Bader_charge": 2.13}, "furthest_move_of_a_host_atom": "O, by 0.06 Å"}}, "from_the_last_filled_level_to_the_first_empty_one_on_the_k-mesh_deep_in_A_deep_in_B_and_at_the_lowest_place_eV": {"about": "The charged sheet bends the bands across this cell, which can narrow these by 1 eV or more, and in a squat cell its images can widen them. So they're neither the crystal's gap nor a lone defect's level.", "r²SCAN+rVV10": [4.14, 4.15, 4.2], "HSE06": [5.2, 5.21, 5.26], "with_the_walls_and_no_defect": {"r²SCAN+rVV10": 4.6, "HSE06": 5.72}}, "structure_in_r²SCAN+rVV10": {"about": "The atoms within 3.9 Å of the defect at the lowest of the wall's places, in Å from it.", "atoms": ["Sc 0.000 0.000 0.000", "O 0.685 -0.872 -1.745", "O 0.692 1.770 -0.977", "O -1.236 -1.447 0.973", "O -1.911 0.475 -0.944", "O 1.295 1.086 1.414", "O -1.248 1.212 1.402", "O 1.308 -1.595 1.005", "O -1.859 -2.164 -1.756", "Zr -2.505 2.264 0.015", "O 3.226 0.466 -0.942", "Zr 2.543 2.260 0.011", "Zr -2.482 -0.356 2.310", "Zr 2.540 -0.351 2.312", "Hf 0.033 2.602 2.315", "Hf 0.026 -2.629 2.308", "O 0.701 -0.896 3.355", "Zr -2.504 -0.352 -2.661", "O 0.650 -3.487 -0.955", "Zr 2.542 -0.362 -2.658", "Hf 0.026 -2.604 -2.667", "Hf 0.031 2.617 -2.666"]}, "run_times": ["r²SCAN+rVV10 relaxation of the unit cell in our DFT code, with starts or steps proposed by the learned potential PET-MAD, and its Berry phases (12 atoms): 55 s on 8 vCPUs (AMD EPYC).", "r²SCAN+rVV10 relaxations and elastic bands of a clean wall in our DFT code, with starts or steps proposed by the learned potential PET-MAD (84 atoms): 2,424 s on 8 vCPUs (AMD EPYC).", "r²SCAN+rVV10 single points in our DFT code, with a search for lower electronic states (84 atoms): 437 s on 8 vCPUs (AMD EPYC).", "r²SCAN+rVV10 relaxations and elastic bands of the clean wall in the defect's cell, in our DFT code, with starts or steps proposed by the learned potential PET-MAD (168 atoms): 2,375 s on 16 vCPUs (AMD EPYC).", "r²SCAN+rVV10 relaxations of the defect with the wall at one place, in our DFT code, with starts or steps proposed by the learned potential PET-MAD, 6 runs (168 atoms): 149 to 256 s each on 16 vCPUs (AMD EPYC, Intel Xeon, Intel Xeon 6975P-C).", "r²SCAN+rVV10 relaxations in our DFT code, where the defect's forms at the wall's places differed, from each other's: 6 s on 16 vCPUs (AMD EPYC).", "a search by the learned potential PET-MAD for forms of the defect with one anion moved far, and r²SCAN+rVV10 relaxations in our DFT code of any low ones, 6 runs: 66 to 170 s each on 16 vCPUs (AMD EPYC, AMD EPYC 9755, Intel Xeon, Intel Xeon Platinum 8259CL).", "r²SCAN+rVV10 elastic bands of one step of the wall, in our DFT code, with starts or steps proposed by the learned potential PET-MAD, 3 runs (168 atoms): 994 to 1,320 s each on 16 vCPUs (AMD EPYC, Intel Xeon).", "r²SCAN+rVV10 single points in our DFT code, with a search for lower electronic states, 2 runs (168 atoms): 890 to 2,768 s each on 16 vCPUs (AMD EPYC, Intel Xeon).", "r²SCAN relaxation of the unit cell in our DFT code, with starts or steps proposed by the learned potential PET-MAD, and its Berry phases (12 atoms): 61 s on 8 vCPUs (AMD EPYC).", "r²SCAN single points in our DFT code, with a search for lower electronic states, 2 runs (168 atoms): 510 to 2,202 s each on 16 vCPUs (AMD EPYC, Intel Xeon 6975P-C).", "PBEsol relaxation of the unit cell in our DFT code, with starts or steps proposed by the learned potential PET-MAD, and its Berry phases (12 atoms): 62 s on 8 vCPUs (AMD EPYC).", "PBEsol single points in our DFT code, with a search for lower electronic states, 2 runs (168 atoms): 117 to 208 s each on 16 vCPUs (AMD EPYC, AMD EPYC 9R45).", "LDA relaxation of the unit cell in our DFT code, with starts or steps proposed by the learned potential PET-MAD, and its Berry phases (12 atoms): 55 s on 8 vCPUs (AMD EPYC).", "LDA single points in our DFT code, with a search for lower electronic states, 2 runs (168 atoms): 130 to 412 s each on 16 vCPUs (AMD EPYC, Intel Xeon).", "HSE06 relaxation of the unit cell in our DFT code, with starts or steps proposed by the learned potential PET-MAD (12 atoms): 60 s on 8 vCPUs (AMD EPYC).", "HSE06 single points in our DFT code, with a search for lower electronic states (168 atoms): 93 s on one H200.", "HSE06 single points in our DFT code, with a search for lower electronic states (168 atoms): 7,044 s on 16 vCPUs (AMD EPYC)."]}